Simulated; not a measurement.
{"formula": "Co2ZrSi", "space_group": "Cmcm", "property": "relaxed structure and formation energy", "method": {"name": "r²SCAN", "program": "dft", "known_error": "On alloys and other crystals with few anions or none in our tests, it missed measured formation enthalpies by 0.05 eV per atom and volumes by 1.5% on average. Its competing phases and elements may have used any of our builds. Put on one zero, their energies agreed within 0.13 meV per atom in nine of ten, but about one magnetic run in fifty ended in another state."}, "notes": ["A learned potential took the relaxation's first steps, and DFT finished it. No distortion of lower symmetry was looked for, except any that an order of spins or orbitals brings, so the crystal may be unstable against one.", "The hull is built from a list of measured and predicted phases of these elements, in the same method. Most of those were relaxed by a learned potential and then loosely by DFT, which in a few left the potential's cell as it was.", "In our tests the cohesive energies of 22 transition metals missed by 0.4 eV per atom on average, and a compound carries its elements' errors in proportion.", "r²SCAN puts the magnetic metals Cr, Fe and Co too low in energy beside many of their compounds, so one that has been made can seem unstable, most of all where that element is among its competing phases. In our tests, the formation energies of CoSb, Co₂P, Zr₂Co, HfCo₂, FeGe, FeSi and Cr₃Si lay about 0.1 to 0.2 eV per atom above measured ones, but those of Pt's alloys with Cr or Fe (CrPt₃, FePt, FePt₃ and Fe₃Pt) lay about as far below.", "r²SCAN can choose the wrong magnetic order, or give one to a crystal that really has none."], "caution": "Some of these results are doubtful; see the notes after them.", "values": {"formation_energy_eV_per_atom": -0.565, "energy_above_hull_meV_per_atom": 69, "cohesive_energy_eV_per_atom": 5.52, "band_gap_eV": 0.18, "gap_is_direct": false, "least_direct_gap_eV": 0.38, "density_g_per_cm3": 7.12, "volume_Å3_per_atom": 13.83, "magnetic_order": "antiferromagnetic", "kind_of_order_is_decided_in_this_method": true, "net_moment_μB_per_formula_unit": 0.0, "dimensions_of_bonding": 3, "is_polar": false, "nearest_neighbours_Å": {"Co–Si": 2.33, "Zr–Si": 2.75}, "neighbours": {"Co": "3 Si (2 at 2.33 and 1 at 2.37 Å), 4 Co (1 at 2.75, 2 at 2.77 and 1 at 2.91 Å) and 4 Zr (2 at 2.80 and 2 at 2.81 Å)", "Zr": "3 Si (1 at 2.75 and 2 at 2.76 Å), 8 Co (4 at 2.80 and 4 at 2.81 Å) and 4 Zr (2 at 3.26 and 2 at 3.50 Å) [2 more Co at 3.45 Å]", "Si": "6 Co (4 at 2.33 and 2 at 2.37 Å) and 3 Zr (1 at 2.75 and 2 at 2.76 Å)"}, "shortest_distances_of_other_pairs_Å": {"Si–Si": 3.26}, "lowest_mixture_of_other_formulas": [{"formula": "Zr6Co16Si7", "space_group": "Fm-3m", "share_of_atoms": 0.565, "formation_energy_eV_per_atom": -0.599, "structure_is_from": "the Materials Project"}, {"formula": "ZrCoSi", "space_group": "Pnma", "share_of_atoms": 0.341, "formation_energy_eV_per_atom": -0.814, "structure_is_from": "the Materials Project"}, {"formula": "Zr6Co23", "space_group": "Fm-3m", "share_of_atoms": 0.094, "formation_energy_eV_per_atom": -0.195, "structure_is_from": "the Materials Project"}], "energy_above_that_mixture_meV_per_atom": 69}, "structure": {"cell": {"a": 3.255, "b": 9.954, "c": 6.83}, "sites": [["Co", "8f", 0, 0.1425, 0.049], ["Zr", "4c", 0, 0.4605, 0.25], ["Si", "4c", 0, 0.7363, 0.25]], "relaxed_in": "r²SCAN", "before_relaxation": {"source": "a calculated one from the Alexandria database", "space_group": "Cmcm", "cell": {"a": 3.534, "b": 9.492, "c": 6.517}, "sites": [["Co", "8f", 0, 0.1422, 0.0517], ["Zr", "4c", 0, 0.44, 0.25], ["Si", "4c", 0, 0.7221, 0.25]]}}, "notes_on_the_results": {"notes": ["The formation energy is relative to ferromagnetic fcc Co (lower in r²SCAN than its usual form), ω-Zr (lower in r²SCAN than its usual form) and diamond Si.", "Another structure of this formula, one built by analogy with a form of Co₂TiSi, in space group Fm-3m, lies 23 meV per atom above the crystal.", "The band gap is indirect, from a point near k = (0, 0.17, 0) to a point near k = (0.37, 1, 0). The least direct gap lies at a point near k = (0.22, 0, 0). Here k is in the reciprocal axes of the conventional cell.", "Calculated moments can open a gap as narrow as this crystal's in one that is really a metal, as r²SCAN's do in TaSe₂, though a real gap may also be wider."]}, "run_times": {"relaxation_and_ground_state": ["The learned potential PET-OMat, first guess at the structure, which DFT may not use (8 atoms): 10 s on 4 vCPUs (AMD EPYC).", "r²SCAN single point, 16 runs (8 atoms): from 10 s (432 k-points, light settings) to 40 s (400 k-points, spin-polarised) on 4 vCPUs, summing to 5.7 min.", "r²SCAN single point, 18 runs (spin-polarised): from 5 s (8 atoms, 400 k-points, light settings) to 24 s (16 atoms, 240 k-points, light settings) on 16 vCPUs (AMD EPYC), summing to 4.4 min.", "r²SCAN relaxation, 6 runs (spin-polarised): from 15 s (8 atoms, 400 k-points, 6 steps) to 30 s (16 atoms, 180 k-points, 7 steps) on 16 vCPUs (AMD EPYC), summing to 1.9 min.", "r²SCAN single point with band energies (8 atoms, 400 k-points, bands at 194 k-points, spin-polarised): 25 s on 16 vCPUs (AMD EPYC).", "r²SCAN single point with band energies (8 atoms, 400 k-points, bands at 22 k-points, spin-polarised): 30 s on 4 vCPUs (AMD EPYC).", "Together these used 2.2 vCPU-hours."]}}